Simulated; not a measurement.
{"formula": "V4Fe5Zn", "space_group": "P4/mmm", "property": "electric field gradients and quadrupole couplings", "method": {"name": "r²SCAN", "program": "dft", "known_error": "In our tests on 74 crystals, none a known magnet or with a U, 83 quadrupole couplings lay typically 10% from the measured ones, but small ones can be far off, and in four salts with nearly degenerate d orbitals Fe's Mössbauer splittings were mostly 1.6 to 3 times too large."}, "notes": ["The gradients are for atoms at rest. Vzz is the tensor's principal value of largest size. A coupling is the size of eQVzz/h, for the isotope's tabulated quadrupole moment Q (Stone, IAEA, INDC(NDS)-0833, 2021). A site's number counts its element's sites in the structure's order.", "The gradients are those of the magnetic state, whose order, uneven filling of the orbitals or slight distortion can give a site a gradient or an asymmetry that the structure's symmetry forbids. Where it makes a site's atoms differ, the largest is given. An NQR line leaves out the hyperfine field of that order, which would split it.", "The remaining notes are on the crystal's structure and ground state.", "r²SCAN puts the magnetic metals Cr, Fe and Co too low in energy beside many of their compounds, so one that has been made can seem unstable, most of all where that element is among its competing phases.", "r²SCAN can give a metal moments that are too large, or that the real one lacks, and can choose the wrong order."], "caution": "Some of these results are doubtful; see the notes after them.", "structure": {"cell": {"a": 2.952, "c": 14.406}, "sites": [["V", "2g", 0, 0, 0.1024], ["V", "2g", 0, 0, 0.307], ["Fe", "1c", 0.5, 0.5, 0], ["Fe", "2h", 0.5, 0.5, 0.2021], ["Fe", "2h", 0.5, 0.5, 0.3974], ["Zn", "1b", 0, 0, 0.5]], "relaxed_in": "r²SCAN", "starting_structure": "a calculated one from the Open Quantum Materials Database"}, "values": {"sites": {"V1": {"Vzz_1e21_V_per_m2": 0.26, "asymmetry": 0.0, "Vzz_axis": "along c", "isotope": "51V", "quadrupole_coupling_size_MHz": 0.325, "highest_NQR_line_MHz": 0.07}, "V2": {"Vzz_1e21_V_per_m2": 1.09, "asymmetry": 0.0, "Vzz_axis": "along c", "isotope": "51V", "quadrupole_coupling_size_MHz": 1.38, "highest_NQR_line_MHz": 0.295}, "Fe1": {"Vzz_1e21_V_per_m2": 0.5, "asymmetry": 0.0}, "Fe2": {"Vzz_1e21_V_per_m2": -0.14, "asymmetry": 0.0}, "Fe3": {"Vzz_1e21_V_per_m2": -0.37, "asymmetry": 0.0}, "Zn": {"Vzz_1e21_V_per_m2": -1.45, "asymmetry": 0.0, "isotope": "67Zn", "quadrupole_coupling_size_MHz": 4.27, "highest_NQR_line_MHz": 1.28}}}, "ground_state": {"method": "r²SCAN", "program": "dft", "energy_above_hull_meV_per_atom": 89, "magnetic_order": "antiferromagnetic"}, "notes_on_the_results": {"notes": ["By Löwdin's projections, V1's d orbitals hold 3.95 electrons, and dxy + dx²−y² − (dxz + dyz)/2 − dz² is 0.00, with z along the axis of Vzz; V2's d orbitals hold 3.98 electrons, and dxy + dx²−y² − (dxz + dyz)/2 − dz² is +0.01, with z along the axis of Vzz. These counts move charge from anions to cations, so they compare only between sites with like neighbours, and to about 0.03 electron. A positive imbalance makes Vzz more positive, but uneven p orbitals, which aren't counted, often outweigh it.", "At Fe1, Fe2, Fe3 and Zn, a coarser mesh of k-points may change the gradient by up to a quarter, or by 0.04 × 10²¹ V/m² where it is small."]}, "run_times": {"this_property": ["r²SCAN single point with electric field gradients, 2 runs (20 atoms, spin-polarised): 30 s (392 k-points) and 84 s (900 k-points) on 16 vCPUs (AMD EPYC).", "r²SCAN single point (20 atoms, 338 k-points, spin-polarised): 57 s on 16 vCPUs (AMD EPYC).", "Together these used 46 vCPU-minutes."]}}